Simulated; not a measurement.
{"formula": "NaBS2", "space_group": "R-3c", "property": "point defect", "of": {"defect": "B on S's site", "site": ["S", "18e", 0.8764, 0, 0.25]}, "method": {"name": "r²SCAN supercell at one k-point, searched from several starting structures in PBEsol, corrected for its size, and set against HSE06's band edges", "program": "VASP 6.6.1, with our DFT code for the band edges and the permittivity, and pydefect 0.10.1 for the correction", "known_error": "This sort of defect wasn't checked systematically, but donors' levels deeper than 0.1 eV were 0.4 eV from measured ones on average, and anion vacancies' 0.6 eV, and localised holes were up to 0.8 eV too deep; formation energies were 0.5 eV off for Schottky and Frenkel pairs, nearly all in halides, and a like calculation of neutral oxygen vacancies was 0.8 eV off."}, "notes": ["The remaining notes are on the crystal's structure and ground state.", "The gap in r²SCAN is typically 20 to 30% too narrow, by our tests."], "caution": "Some of these results are doubtful; see the notes after them.", "values": {"host_band_gap_eV": 3.5, "stable_charges": [2, 1, 0, -1, -2], "transition_levels": [{"charges": "+2/+1", "above_valence_band_eV": 0.57, "below_conduction_band_eV": 2.93}, {"charges": "+1/0", "above_valence_band_eV": null, "below_conduction_band_eV": null}, {"charges": "0/-1", "above_valence_band_eV": 1.89, "below_conduction_band_eV": 1.6, "kind": "hole localised at the defect"}, {"charges": "-1/-2", "above_valence_band_eV": 3.34, "below_conduction_band_eV": 0.15}], "formation_energy_with_fermi_level_at_valence_band_top_eV": {"+2": 1.48, "+1": 2.05, "0": 2.77, "-1": 4.67, "-2": 8.01, "-3": 12.03}, "formation_energy_with_fermi_level_in_mid_gap_eV": 2.77, "growth_for_these_energies": {"favours_the_defect": "most", "chemical_potentials_from_elements_at_0_K_eV": {"B": -0.36, "S": -0.78}, "in_equilibrium_with": ["solid Na₃BS₃ from the Materials Project", "solid Na₃B₅S₉ from the Materials Project", "solid Na₄B₉S₉ (structure by analogy)"]}, "opposite_growth": {"chemical_potentials_from_elements_at_0_K_eV": {"B": -1.42, "S": -0.07}, "in_equilibrium_with": ["solid Na₃BS₃ from the Materials Project", "solid Na₃B₅S₉ from the Materials Project", "solid Na₂B₂S₅ from the Materials Project"], "adds_to_formation_energy_eV": 1.78}, "unpaired_electrons": {"+2": 1, "+1": 0, "0": 1, "-1": 0, "-2": 1}}, "structure": {"cell": {"a": 15.09, "c": 7.475}, "sites": [["Na", "18e", 0.4624, 0, 0.25], ["B", "18e", 0.1182, 0, 0.25], ["S", "18e", 0.2354, 0, 0.25], ["S", "18e", 0.8764, 0, 0.25]], "relaxed_in": "r²SCAN", "starting_structure": "a measured one from the Crystallography Open Database"}, "ground_state": {"method": "r²SCAN", "program": "our DFT code", "energy_above_hull_meV_per_atom": 3, "magnetic_order": "none"}, "notes_on_the_results": {"notes": ["Charges from +3 to −3 were calculated, in a supercell of 48 atoms whose images lie 10.0 Å apart. There, at one mean-value k-point, away from Γ, VASP relaxed 24 defect structures with PBEsol, and then, with r²SCAN, the best at each charge that the defect held. A relaxation stops, often at its first step in the second functional, once it is predicted to gain under 4 meV more in the first or 8 meV in the second, and that gain is counted. One that runs out of steps may have up to 50 meV left. The size correction (after Kumagai and Oba) uses a static permittivity of 7.4 to 9.5 by axis. Of two sites it is on the one that is lowest at a charge of −3, by 2.06 eV in PBEsol. Its other charges were started only there, and on another site its levels may differ.", "Aligned by the mean electrostatic potential, HSE06's valence-band top lies 0.42 eV below r²SCAN's, and its conduction-band bottom 0.21 eV above r²SCAN's, whose gap is 2.87 eV with the supercell's settings. Unless it is said below, a deep level stays put while those edges move, so its depth changes by that edge's shift.", "The level (+1/0) isn't settled, since if the localised hole comes out too deep, it comes out too near the valence band. The crossing (+1/−1) doesn't depend on that, and lies 1.31 eV above the valence-band top. At the level (0/−1) the hole is localised on and around one B (one with 3 B neighbours). Its energy is taken from the orbital that it empties, in the distorted cell with that orbital filled, since r²SCAN would spread it out, and moves with the valence-band top from r²SCAN to HSE06. In our tests holes that spread this far over their neighbours came out 0.2 to 0.3 eV too deep in a cell of the usual size.", "At a charge of −2, with one unpaired electron and 48% of the atoms' spin on one B, it has 3 B at 1.66 to 1.75 Å, where S had 2 B at 1.83 Å, and lies 1.3 Å off the site, and one B atom has moved 0.8 Å towards the defect's site. At a charge of −1, it has 3 B at 1.66 to 1.71 Å, where S had 2 B at 1.83 Å, and lies 1.4 Å off the site, and one B atom has moved 0.9 Å towards the defect's site. At a charge of +1, it has 2 B at 1.64 Å and 1 S at 1.77 Å, where S had 2 B at 1.83 Å, and lies 0.6 Å off the site, and one S atom has moved 1.4 Å towards the defect's site. At a charge of +2, with one unpaired electron and 86% of the atoms' spin on three B and two S, it has 2 B at 1.66 Å and 2 S at 1.77 Å, where S had 2 B at 1.83 Å, and lies 0.4 Å off the site, and one S atom has moved 1.8 Å towards the defect's site. At a charge of 0 the defect has the localised hole. 28% of its orbital is on one B, with 22% on another B and 18% in all on two S nearby. The first B's 3 bonds to B, of 1.66 to 1.71 Å, lengthen by between 0.03 and 0.19 Å. The B moves 0.32 Å relative to those neighbours. A bond forms between one B and one S, which close from 2.65 to 1.94 Å.", "At a charge of −3 it or the atoms near it can rearrange, but the best such structure that was found misses being stable by 0.53 eV where it comes nearest: it has 3 B at 1.64 to 1.76 Å, where S had 2 B at 1.83 Å, and lies 1.3 Å off the site, and one B atom has moved 0.9 Å towards the defect's site.", "These energies put the crystal 3 meV per atom above its competing phases of other formulas, which is within the functional's error, so it is taken as level with them, which narrows the chemical potentials' range or fixes them.", "The following capture's numbers are only for information, and aren't settled, since the carrier is loosely trapped, and in GaN such a one's emission came out 0.8 eV too low. At a charge of 0 the defect can capture an electron from the conduction-band bottom, which frees 1.60 eV. The atoms then move, by 6.2 amu^½ Å in mass-weighted distance, and give 0.46 eV to phonons, so the emission peaks at 1.14 eV. Of that relaxation, 0.27 eV is the correction for the cell's size, mostly for the ions' polarisation beyond it. The motion and its forces are only those within the cell. By the forces that set off that motion, the phonons' mean energy is 99 meV, and so the Huang–Rhys factor is 4.6. That makes the band 0.50 eV wide at half its height in the cold, and 0.51 eV at 300 K. The two states' parabolas cross 0.71 eV up, which is the classical barrier to capture without light. Any error in HSE06's gap passes into these energies.", "That near the conduction-band bottom, and at so high a charge, (−1/−2) may not lie in the gap at all, given the error of the correction for the cell's size.", "These numbers aren't settled, and are only for information. Counted from the valence-band top, the runs put the level (+1/0) at 0.72 eV.", "The size correction reaches 2.4 eV, so the energy at a charge of −3 is less sure. The level (−1/−2) lies inside r²SCAN's own conduction band, and would leave the gap if it moved with that edge to HSE06's. The charge +1 is stable by only 0.08 eV, which is within this method's error, so it may not be stable at all. Only the nearest neighbours are listed, so longer bonds may be left out. HSE06 often makes so wide a gap too narrow, by a few tenths of an eV or, in the widest, by over 2 eV, so levels may lie further from one edge or both than is given, and one just inside the true gap may be missed. The edges' error also passes into the formation energies of charged states, and of those with a shallow or localised carrier."]}, "run_times": {"this_property": ["Our DFT code, r²SCAN single point (24 atoms, 3×3×3 k-mesh): 10 s on 4 vCPUs (Intel Xeon).", "Our DFT code, HSE06 single point with band energies (24 atoms, 3×3×3 k-mesh, bands at 2 k-points): 94 s on 16 vCPUs (Intel Xeon).", "Our DFT code, r²SCAN single point with band energies (24 atoms, 54 k-points, bands at 4 k-points): 15 s on 4 vCPUs (Intel Xeon).", "Our DFT code, r²SCAN DFPT Γ-point phonons, permittivity and Born charges with their ground state (24 atoms, 32 k-points, further k-points of its own for the field's response): 1.8 min on 16 vCPUs (Intel Xeon).", "pydefect, finite-size charge corrections, 31 runs: 2 to 3 s each on 4 vCPUs, summing to 87 s.", "Its runs, timed or not, include those on the perfect crystal, and any on an element, but not those behind its hull of competing phases."]}}